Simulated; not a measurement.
{"formula": "In3Ga2Sn3", "space_group": "P-1", "property": "Mössbauer parameters", "of": {"nucleus": "119Sn"}, "method": {"name": "r²SCAN", "program": "dft", "known_error": "In our tests its isomer shifts missed 27 measured ones by 0.12 mm/s on average, and its splittings were typically a quarter off, and too large for tin(II)."}, "notes": ["The parameters are for atoms at rest. Velocities are for the γ ray of 23.87 keV. The splitting has the sign of eQVzz, for the excited level's tabulated quadrupole moment Q of −132 mb (Stone, IAEA, INDC(NDS)-0833, 2021). A site's number counts its element's sites in the structure's order.", "The isomer shift is against CaSnO₃ or SnO₂, from the density at the nucleus by a straight line that is fitted to the measured shifts of 27 sites. How well it ranks similar crystals hasn't been tested.", "Spin–orbit coupling is left out, which can move the gradients at and beside In and Sn. In our tests it moved some heavy elements' by next to nothing, and Bi's in Bi₂Se₃ by over half.", "Where the asymmetry is near 1, the signs and Vzz's axis say little.", "The remaining notes are on the crystal's structure and ground state.", "r²SCAN puts grey tin, the reference for Sn, about 0.1 eV per atom too far below white tin, the metal (against the real difference in Mehl et al., arXiv:2010.07168). So a metal's formation energy can be about 0.1 eV too high for each Sn atom, as our fit to measured intermetallics also finds, with a wide scatter. That changes its energy above the hull only where elemental Sn is a competing phase."], "caution": "The crystal's structure or ground state is in some doubt; see the notes after the results.", "values": {"sites": {"Sn1": {"isomer_shift_mm_per_s": 2.6, "quadrupole_splitting_mm_per_s": 0.57, "Vzz_1e21_V_per_m2": 5.95, "asymmetry": 0.98}, "Sn2": {"isomer_shift_mm_per_s": 2.57, "quadrupole_splitting_mm_per_s": -0.58, "Vzz_1e21_V_per_m2": 6.67, "asymmetry": 0.54, "Vzz_axis": "at 73° to its shortest bond (to Ga)"}}, "mean_isomer_shift_mm_per_s": 2.58}, "structure": {"cell": {"a": 4.257, "b": 4.364, "c": 11.144, "alpha": 94.75, "beta": 93.49, "gamma": 93.84}, "sites": [["In", "1a", 0, 0, 0], ["In", "2i", 0.0915, 0.5868, 0.2277], ["Ga", "2i", 0.2141, 0.3033, 0.5043], ["Sn", "1e", 0.5, 0.5, 0], ["Sn", "2i", 0.3759, 0.8907, 0.6758]], "relaxed_in": "r²SCAN", "starting_structure": "a calculated one from the Alexandria database"}, "ground_state": {"method": "r²SCAN", "program": "dft", "energy_above_hull_meV_per_atom": 118, "magnetic_order": "none"}, "notes_on_the_results": {"notes": ["At Sn1, a coarser mesh of k-points changes the quadrupole splitting by 0.03 mm/s.", "At Sn1 the asymmetry is so near 1 that the quadrupole splitting and Vzz have no sign.", "By Löwdin's projections, Sn1's valence shell holds 1.47 s and 2.43 p electrons, of which the p orbital along the axis of Vzz holds 0.78 electrons, and the two across it 0.82 each on average; Sn2's valence shell holds 1.46 s and 2.36 p electrons, of which the p orbital along the axis of Vzz holds 0.74 electrons, and the two across it 0.81 each on average. These counts move charge from anions to cations, so they compare only between sites with like neighbours, and to about 0.03 electron. In our tests an imbalance of under 0.2 electron followed the gradient poorly. In a few test crystals an s electron was worth about +3.6 mm/s of shift, and a p electron −0.4.", "The remaining notes are on the crystal's structure and ground state.", "The crystal's relaxation moved far from the starting structure.", "Started from a learned potential's guess instead, DFT relaxes the crystal into another form, with space group P-1 and 24.95 Å³ per atom, which is 28 meV per atom lower, and which the energy above the hull doesn't count."]}, "run_times": {"this_property": ["r²SCAN single point with electric field gradients, 2 runs (8 atoms): 40 s (968 k-points) and 73 s (2,112 k-points) on 16 vCPUs (Intel Xeon).", "r²SCAN single point (8 atoms, 480 k-points): 31 s on 16 vCPUs (Intel Xeon).", "Together these used 38 vCPU-minutes."]}}